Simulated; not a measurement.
{"series": "Capture at the levels of B_Si–Mg_Si in β-Si₃N₄", "what_changes": "the charge", "about": "These values are gathered from the members' own records, and the series may have further members that aren't given here. A pair of members is compared in the methods that have both. The methods disagree on it if two put it in opposite orders, each by more than any stated margin, and it's otherwise too close to tell if one is within that margin. Signs are counted likewise. A percentage is null where the mean size is within the margin. Agreement between methods doesn't show that they're right.", "quantities": [{"quantity": "the level above the valence band, in eV", "methods_and_checks": ["DFT, in supercells of 120 to 224 sites, with the screened hybrid HSE06, r²SCAN with 1/ε∞ of exact exchange (DD-r²SCAN), the middle-range hybrid HISS and plain r²SCAN. Each has its own band edges and its own curves, along the line between the two charges' minima. A small v is a vacancy. HSE06's levels passed their lab check, missing 55 measured ones, mostly in Si, Ge and GaN, by 0.13 eV on average (10% of the gap), while HISS's and r²SCAN's failed it. HSE06's differences within a host missed by 0.14 eV, nearly their own mean size, its only three in oxides were about 0.4 eV too shallow, and no gate oxide or silicon nitride was checked."], "members": [{"member": "(+1/0)", "note": "It's outside the gap in r²SCAN.", "HSE06": 0.18, "DD-r²SCAN": 0.74, "HISS": 0.62, "r²SCAN": -0.09}, {"member": "(-1/-2)", "note": "-1 is never the stable charge. Its own record has further notes.", "DD-r²SCAN": 1.56, "HISS": 1.45, "r²SCAN": 0.73}, {"member": "(-2/-3)", "note": "Its own record has further notes.", "HSE06": 2.63, "DD-r²SCAN": 3.27, "HISS": 3.2, "r²SCAN": 2.06}]}, {"quantity": "the mean of the two charges' relaxation energies, in eV", "methods_and_checks": ["DFT, in supercells of 120 to 224 sites, with the screened hybrid HSE06, r²SCAN with 1/ε∞ of exact exchange (DD-r²SCAN), the middle-range hybrid HISS and plain r²SCAN. Each has its own band edges and its own curves, along the line between the two charges' minima. A small v is a vacancy. These missed their lab check: 20 in HSE06, mostly in GaN, were too large by 0.17 eV on average (53% of their mean), as an offset and not a factor, though changes within a host were good to 28%."], "members": [{"member": "(+1/0)", "note": "HSE06's, DD-r²SCAN's, HISS's and r²SCAN's rest on an extended curve.", "HSE06": 0.73, "DD-r²SCAN": 0.87, "HISS": 0.97, "r²SCAN": 0.27}, {"member": "(-1/-2)", "note": "-1 is never the stable charge. Its own record has further notes. HSE06's, DD-r²SCAN's and HISS's rest on an extended curve.", "HSE06": 0.62, "DD-r²SCAN": 0.85, "HISS": 0.97, "r²SCAN": 0.27}, {"member": "(-2/-3)", "note": "Its own record has further notes.", "HSE06": 0.89, "DD-r²SCAN": 0.97, "HISS": 1.01}]}, {"quantity": "the classical barrier to capturing a hole, in eV, where the level is in the gap and the curves give one under 2.5", "methods_and_checks": ["DFT, in supercells of 120 to 224 sites, with the screened hybrid HSE06, r²SCAN with 1/ε∞ of exact exchange (DD-r²SCAN), the middle-range hybrid HISS and plain r²SCAN. Each has its own band edges and its own curves, along the line between the two charges' minima. A small v is a vacancy. These missed their lab check: half of 16 in HSE06 were 0.12 to 2.3 eV where the measured activation energy is under 0.09, so a high one doesn't show that the real capture is slow."], "members": [{"member": "(+1/0)", "note": "HSE06's, DD-r²SCAN's and HISS's rest on an extended curve.", "HSE06": 0.08, "DD-r²SCAN": 0.0, "HISS": 0.03}, {"member": "(-1/-2)", "note": "-1 is never the stable charge. Its own record has further notes. HSE06's is 0.1 to 0.3, by where the extension begins. HISS's and r²SCAN's rest on an extended curve."}, {"member": "(-2/-3)", "note": "Its own record has further notes. HSE06's, DD-r²SCAN's, HISS's and r²SCAN's rest on an extended curve."}]}]}